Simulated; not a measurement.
{"material": "amorphous SiO₂/largely crystalline HfO₂ with an oxide layer of 75% Ge and 25% Mg", "family": "dipole layers between amorphous silica and largely crystalline hafnia", "design": {"dopant": "Mg", "codopant": "Ge", "share": 75}, "added_cations_1e14_per_cm2": {"Ge": 5.44, "Mg": 1.81}, "method": "Learned potentials made this structure. NEP89 quenched the two films, and PET-MAD relaxed them, and then, with every mass set to 25 u, melted the middle of the stack at 5000 K, held it at 3200 K for 4.5 ps, cooled it to 1400 K in 9 ps and then to 100 K, and relaxed it. r²SCAN at 500 eV (PAW, Γ point, dipole correction) then relaxed it for up to 12 steps, towards 0.12 eV/Å. Atoms tagged 0 stayed where the potentials put them, and those tagged 2 moved as one body. The undoped stacks' and crystalline oxides' values were calculated beforehand in the DFT code, with the same PAW files. A threshold shift is the vacuum step of a blank, which is the same stack with a layer of HfO₂, less this stack's.", "check_against_measurements": "This method missed its check: for six elements, differences between mean shifts were 0.32 V off, where 0.25 was allowed and predicting no change gives 0.44. That supports a large change's direction, and not its size. The other quantities are unchecked. No measured shift was compared for Ge.", "limits": "There is no silicon channel, gate metal or fixed charge, and the layer was put at the interface by hand. The potentials have no explicit long-range electrostatics. PET-MAD's energies favour large dipoles more than r²SCAN's do, so it probably exaggerates differences between layers. The slab's free faces can set its gap. The melt's height is fixed by an assumed volume for each oxide, which the added thickness mostly repeats.", "note": "This is one small glass. Its step scatters from glass to glass by 0.6 to 1.2 V, depending on the layer, so only the mean of many is a prediction. A state's shares are as the DFT code divides it among the atoms, and another division would give other shares.", "zero_of_the_shifts": "The blank only adds HfO₂ to HfO₂, which should shift nothing, yet its vacuum step lies 0.26 ± 0.05 V from that of the stack with no layer, for an unknown cause. So the zero of these shifts is unsure by about that much, and those from the blank were mostly more negative than the measured ones. This layer's mean shift is negative from the blank and positive from the stack with no layer, so the calculation doesn't show which way it moves a threshold.", "threshold_shift_of_all_cells_V": {"mean": -0.193, "standard_error": 0.07, "cells": 127, "mean_from_the_stack_with_no_layer": 0.063}, "r2SCAN": {"vacuum_step_hafnia_less_silica_eV": -0.653, "slab_gap_eV": 3.318, "highest_filled_state_shares": {"Si": 0.02, "O": 0.95, "Hf": 0.02, "Ge": 0.0, "Mg": 0.01}, "lowest_empty_state_shares": {"Si": 0.06, "O": 0.6, "Hf": 0.09, "Ge": 0.23, "Mg": 0.01}, "threshold_shift_V": -1.264, "largest_force_left_eV_per_angstrom": 0.108, "dopants": {"Ge": {"effective_coordination_number": 3.95, "oxygen_bond_angstrom": 1.748, "share_of_its_oxygens_on_Si": 0.18, "share_of_its_oxygens_on_Hf": 0.29}, "Mg": {"effective_coordination_number": 3.68, "oxygen_bond_angstrom": 1.95, "share_of_its_oxygens_on_Si": 0.38, "share_of_its_oxygens_on_Hf": 0.38}}, "Si_O_Si_bridges": 45, "oxygens_on_one_Si": 6, "O_O_bonds": 0}, "structure_from_the_learned_potentials": {"cell_angstrom": [10.5, 10.5, 29.0], "elements": "Si Si O O Si O Si O O O O O Si O O O Si O O O O Si O O Si O O O O O Si O O O O O O Si O O Si O O O Si O O O O O O Si O Si O O O Si O Si Si O Si Si Si Si Si O Si O Si O O O O Hf O Hf O O Hf O O Hf Hf Hf O Hf Hf O Hf O O O O O O O O Hf Hf O O O Hf Hf O Hf O O O O O Hf O O Hf Hf O O O Hf O O O O O Hf O O O Hf Hf O O O O Hf Hf Hf O O O O O O O O O Ge Mg O O Mg O O O O Ge Ge O Ge O Ge Ge O", "tags": "1110110010101001010011110011100110001110111001110010000001111010000001102221222211111211211112222121222122122211211222111121112111222122112121211111111111111111111111", "positions_angstrom": [[0.55, 8.047, 10.922], [10.24, 5.143, 11.255], [9.662, 7.885, 10.039], [8.092, 8.083, 7.934], [0.221, 2.913, 9.281], [5.115, 10.094, 13.787], [3.524, 4.917, 7.959], [3.116, 3.634, 7.015], [3.442, 0.552, 10.858], [4.098, 6.416, 5.468], [3.936, 3.252, 11.437], [0.769, 2.7, 6.038], [0.867, 2.001, 15.059], [2.774, 8.664, 6.438], [2.64, 6.227, 7.6], [7.574, 1.404, 9.985], [5.498, 5.743, 6.1], [0.214, 4.447, 9.866], [1.29, 6.825, 5.512], [4.812, 10.078, 6.032], [1.846, 8.786, 10.17], [4.496, 4.658, 10.83], [0.34, 8.947, 12.255], [0.339, 0.745, 15.96], [6.309, 0.128, 6.226], [5.06, 5.32, 7.606], [7.433, 10.275, 12.334], [1.679, 7.21, 14.059], [3.512, 4.736, 9.538], [6.863, 2.955, 7.669], [2.055, 2.389, 6.995], [5.117, 1.991, 9.384], [4.435, 8.623, 10.6], [10.346, 6.828, 7.853], [1.585, 2.335, 8.553], [8.13, 5.674, 8.947], [0.168, 1.711, 13.51], [7.3, 1.23, 11.599], [5.765, 1.601, 11.88], [6.619, 6.899, 6.044], [10.062, 2.424, 12.233], [10.431, 2.038, 10.663], [6.578, 7.035, 10.458], [3.594, 10.123, 8.467], [2.75, 7.057, 6.207], [8.531, 5.33, 11.412], [6.122, 4.475, 10.462], [6.023, 8.001, 12.719], [6.418, 1.572, 5.467], [9.166, 7.465, 5.612], [8.367, 2.314, 12.313], [3.431, 10.082, 6.86], [10.021, 4.987, 6.101], [7.791, 7.989, 6.326], [2.642, 0.963, 6.497], [6.151, 4.342, 5.492], [6.517, 0.387, 7.811], [5.295, 7.476, 11.366], [7.396, 9.183, 14.768], [3.282, 9.632, 10.014], [4.493, 1.813, 10.889], [9.66, 3.036, 8.022], [7.28, 5.593, 10.323], [9.029, 7.041, 8.773], [10.364, 6.546, 6.242], [6.956, 3.012, 6.036], [6.589, 1.735, 8.696], [8.534, 3.008, 5.64], [9.867, 3.431, 6.447], [0.656, 6.462, 11.413], [6.519, 9.401, 13.408], [7.341, 9.453, 5.773], [5.948, 7.364, 23.527], [8.34, 9.113, 21.52], [3.14, 0.364, 23.475], [5.593, 3.787, 18.144], [5.618, 2.114, 21.716], [9.757, 0.36, 22.005], [5.947, 0.365, 23.528], [3.09, 9.115, 21.518], [0.32, 7.313, 18.06], [7.342, 5.01, 17.571], [1.761, 4.133, 19.1], [2.78, 2.178, 19.408], [0.184, 3.629, 17.739], [7.091, 9.113, 23.105], [1.716, 7.199, 19.499], [8.048, 2.064, 19.432], [4.506, 7.364, 22.001], [4.482, 5.64, 17.952], [2.653, 9.155, 19.461], [8.538, 4.945, 14.839], [6.549, 9.188, 17.728], [5.618, 5.613, 21.715], [3.09, 2.115, 21.518], [0.698, 0.361, 23.531], [3.09, 5.617, 21.518], [1.498, 2.059, 17.852], [8.388, 3.865, 23.479], [8.303, 5.483, 19.387], [1.843, 5.611, 23.106], [5.947, 3.865, 23.529], [0.368, 9.113, 21.718], [0.31, 3.377, 15.791], [7.092, 5.613, 23.106], [1.843, 2.112, 23.105], [9.494, 3.804, 19.887], [7.092, 2.113, 23.106], [0.698, 3.862, 23.533], [3.138, 3.864, 23.474], [6.966, 7.221, 19.29], [4.275, 7.372, 19.883], [8.339, 2.115, 21.521], [5.356, 7.525, 18.097], [4.071, 9.102, 18.101], [3.139, 7.364, 23.477], [9.755, 7.362, 22.006], [4.506, 3.865, 22.001], [4.18, 0.452, 19.852], [6.957, 3.882, 19.688], [8.706, 7.274, 16.563], [3.06, 5.607, 19.429], [0.367, 5.612, 21.719], [3.563, 5.418, 14.799], [3.902, 8.08, 15.671], [9.483, 7.483, 19.702], [0.367, 2.112, 21.721], [5.366, 0.366, 18.175], [4.24, 3.874, 19.885], [1.66, 0.41, 19.636], [0.699, 7.362, 23.53], [1.844, 9.111, 23.105], [9.755, 3.862, 22.006], [1.199, 9.126, 17.906], [8.388, 7.364, 23.48], [8.389, 0.362, 23.478], [6.884, 0.28, 19.691], [8.009, 9.147, 19.302], [4.507, 0.365, 22.003], [0.236, 0.458, 17.969], [5.618, 9.115, 21.715], [9.437, 0.258, 19.77], [8.339, 5.616, 21.521], [5.277, 3.694, 16.031], [4.436, 0.378, 16.204], [6.627, 2.011, 17.919], [1.755, 6.457, 16.848], [10.182, 8.841, 14.95], [2.353, 9.906, 14.153], [3.889, 9.741, 15.013], [3.893, 2.268, 15.936], [9.086, 9.589, 17.454], [5.998, 4.635, 13.398], [7.862, 4.282, 13.211], [9.381, 2.116, 17.929], [10.351, 4.03, 12.43], [4.387, 6.122, 11.557], [2.426, 2.137, 14.83], [1.018, 8.812, 13.869], [2.692, 6.778, 15.413], [4.141, 2.245, 17.935], [7.799, 5.818, 16.061], [6.136, 6.417, 15.734], [8.724, 8.904, 15.854], [5.265, 5.039, 14.888], [9.882, 5.494, 18.004]]}, "structure_after_r2SCAN": {"cell_angstrom": [10.5, 10.5, 29.0], "elements": "Si Si O O Si O Si O O O O O Si O O O Si O O O O Si O O Si O O O O O Si O O O O O O Si O O Si O O O Si O O O O O O Si O Si O O O Si O Si Si O Si Si Si Si Si O Si O Si O O O O Hf O Hf O O Hf O O Hf Hf Hf O Hf Hf O Hf O O O O O O O O Hf Hf O O O Hf Hf O Hf O O O O O Hf O O Hf Hf O O O Hf O O O O O Hf O O O Hf Hf O O O O Hf Hf Hf O O O O O O O O O Ge Mg O O Mg O O O O Ge Ge O Ge O Ge Ge O", "tags": "1110110010101001010011110011100110001110111001110010000001111010000001102221222211111211211112222121222122122211211222111121112111222122112121211111111111111111111111", "positions_angstrom": [[0.538, 8.029, 10.88], [10.232, 5.112, 11.232], [9.643, 7.894, 10.02], [8.092, 8.083, 7.934], [0.223, 2.911, 9.256], [5.03, 9.994, 13.489], [3.524, 4.917, 7.959], [3.116, 3.634, 7.015], [3.434, 0.525, 10.849], [4.098, 6.416, 5.468], [3.921, 3.214, 11.426], [0.769, 2.7, 6.038], [0.887, 1.854, 14.835], [2.774, 8.664, 6.438], [2.64, 6.227, 7.6], [7.594, 1.416, 9.947], [5.498, 5.743, 6.1], [0.233, 4.434, 9.846], [1.29, 6.825, 5.512], [4.812, 10.078, 6.032], [1.845, 8.759, 10.14], [4.495, 4.614, 10.818], [0.286, 8.946, 12.178], [0.367, 0.567, 15.69], [6.309, 0.128, 6.226], [5.06, 5.32, 7.606], [7.411, 10.204, 12.17], [1.614, 7.124, 13.885], [3.503, 4.687, 9.525], [6.863, 2.955, 7.669], [2.055, 2.389, 6.995], [5.111, 1.966, 9.372], [4.433, 8.605, 10.56], [10.346, 6.828, 7.853], [1.585, 2.335, 8.553], [8.13, 5.674, 8.947], [0.183, 1.545, 13.31], [7.294, 1.196, 11.54], [5.773, 1.591, 11.844], [6.619, 6.899, 6.044], [10.045, 2.366, 12.137], [10.39, 1.996, 10.576], [6.534, 6.994, 10.362], [3.594, 10.123, 8.467], [2.75, 7.057, 6.207], [8.521, 5.292, 11.368], [6.108, 4.436, 10.392], [6.061, 7.895, 12.627], [6.418, 1.572, 5.467], [9.166, 7.465, 5.612], [8.355, 2.264, 12.266], [3.431, 10.082, 6.86], [10.021, 4.987, 6.101], [7.791, 7.989, 6.326], [2.642, 0.963, 6.497], [6.151, 4.342, 5.492], [6.517, 0.387, 7.811], [5.273, 7.43, 11.292], [7.316, 9.221, 14.614], [3.272, 9.614, 10.002], [4.481, 1.784, 10.875], [9.66, 3.036, 8.022], [7.258, 5.563, 10.292], [9.029, 7.041, 8.773], [10.364, 6.546, 6.242], [6.956, 3.012, 6.036], [6.589, 1.735, 8.696], [8.534, 3.008, 5.64], [9.867, 3.431, 6.447], [0.627, 6.444, 11.366], [6.481, 9.343, 13.234], [7.341, 9.453, 5.773], [5.878, 7.233, 23.202], [8.271, 8.982, 21.195], [3.071, 0.232, 23.15], [5.548, 3.658, 17.852], [5.55, 1.982, 21.391], [9.688, 0.229, 21.68], [5.878, 0.233, 23.203], [3.021, 8.983, 21.193], [0.286, 7.154, 17.788], [7.288, 4.875, 17.277], [1.706, 4.015, 18.797], [2.739, 2.056, 19.094], [0.121, 3.503, 17.462], [7.022, 8.982, 22.78], [1.65, 7.058, 19.23], [7.998, 1.931, 19.114], [4.436, 7.232, 21.676], [4.44, 5.505, 17.624], [2.594, 9.006, 19.146], [8.594, 4.994, 14.602], [6.487, 9.052, 17.432], [5.55, 5.482, 21.39], [3.02, 1.983, 21.193], [0.629, 0.229, 23.206], [3.02, 5.486, 21.194], [1.435, 1.944, 17.572], [8.319, 3.733, 23.154], [8.239, 5.362, 19.078], [1.774, 5.479, 22.781], [5.878, 3.733, 23.204], [0.299, 8.981, 21.393], [0.27, 3.221, 15.517], [7.023, 5.482, 22.781], [1.774, 1.98, 22.78], [9.439, 3.677, 19.545], [7.023, 1.981, 22.781], [0.628, 3.73, 23.208], [3.069, 3.732, 23.149], [6.898, 7.083, 18.978], [4.206, 7.242, 19.549], [8.27, 1.983, 21.196], [5.298, 7.395, 17.772], [3.997, 8.98, 17.777], [3.07, 7.233, 23.152], [9.686, 7.23, 21.681], [4.437, 3.733, 21.676], [4.125, 0.332, 19.533], [6.9, 3.752, 19.389], [8.573, 7.242, 16.433], [3.008, 5.48, 19.098], [0.298, 5.48, 21.394], [3.535, 5.301, 14.508], [3.91, 7.939, 15.392], [9.423, 7.345, 19.393], [0.298, 1.98, 21.396], [5.325, 0.24, 17.882], [4.181, 3.749, 19.561], [1.621, 0.269, 19.32], [0.63, 7.23, 23.205], [1.775, 8.979, 22.78], [9.686, 3.73, 21.682], [1.1, 8.971, 17.611], [8.32, 7.232, 23.155], [8.32, 0.231, 23.153], [6.827, 0.151, 19.385], [7.938, 9.015, 19.017], [4.438, 0.234, 21.678], [0.197, 0.335, 17.712], [5.549, 8.983, 21.39], [9.385, 0.145, 19.494], [8.27, 5.484, 21.196], [5.289, 3.579, 15.726], [4.457, 0.264, 15.91], [6.58, 1.883, 17.609], [1.793, 6.294, 16.637], [10.083, 8.6, 14.813], [2.304, 9.809, 14.0], [3.87, 9.609, 14.767], [3.921, 2.15, 15.623], [8.965, 9.617, 17.213], [6.004, 4.585, 13.152], [7.869, 4.194, 13.072], [9.33, 1.98, 17.615], [10.334, 3.964, 12.373], [4.355, 6.096, 11.497], [2.432, 2.034, 14.558], [0.949, 8.739, 13.782], [2.679, 6.644, 15.176], [4.093, 2.126, 17.615], [7.771, 5.768, 15.834], [6.098, 6.34, 15.487], [8.617, 8.85, 15.683], [5.242, 4.959, 14.636], [9.808, 5.372, 17.66]]}, "run_times": ["melt and quench of 2 cells with the learned potential PET-MAD, 64 runs (166 atoms): 1,960 to 6,501 s each on 4 vCPUs (AMD EPYC, Intel Xeon).", "r²SCAN relaxation, 128 runs (166 atoms): 92 to 930 s each on 16 vCPUs (AMD EPYC, Intel Xeon).", "HSE06 single point, 4 runs (166 atoms): 463 to 975 s each on 16 vCPUs (AMD EPYC, Intel Xeon)."]}